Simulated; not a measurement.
{"series": "Ions by the loss of NMe2 from M(NMe2)(OH)2, in the gas", "what_changes": "the central atom, M", "about": "These values are gathered from the members' own records, and the series may have further members that aren't given here. A pair of members is compared in the methods that have both. The methods disagree on it if two put it in opposite orders, each by more than any stated margin, and it's otherwise too close to tell if one is within that margin. Signs are counted likewise. A percentage is null where the mean size is within the margin. Agreement between methods doesn't show that they're right.", "quantities": [{"quantity": "the threshold at 0 K of dissociative attachment, with the electron on what is lost, in eV", "methods_and_checks": ["A threshold is the least energy that an electron has to bring for the parts at rest, with no barrier or resonance calculated, and a negative one means that the step gives out energy. Single points in PySCF, in a triple-zeta basis with diffuse functions (quadruple zeta for CCSD(T)), on ωB97X-D3(BJ) structures, with a shared spin–orbit shift and, unless the value is vertical, zero-point energy. A member may never have been made. Each ion has the lowest form that any start reached. Other isomers weren't searched for, and may lie lower. Thresholds of attachment aren't checked against measurements."], "members": [{"member": "e⁻ + Ti(NMe2)(OH)2 → Ti(OH)2 + NMe2⁻", "ωB97M-V": 3.0, "PBE0-D3(BJ)": 3.03, "r²SCAN-D4": 3.1, "B2GP-PLYP-D3(BJ)": 3.08, "CCSD(T)": 3.24}, {"member": "e⁻ + Zr(NMe2)(OH)2 → Zr(OH)2 + NMe2⁻", "note": "The methods disagree on the spin of Zr(OH)2: the singlet is lower in ωB97M-V, by up to 0.05 eV. The relaxed Zr(OH)2 is taken as the triplet in every method.", "ωB97M-V": 3.58, "PBE0-D3(BJ)": 3.53, "r²SCAN-D4": 3.47, "B2GP-PLYP-D3(BJ)": 3.67, "CCSD(T)": 3.66}, {"member": "e⁻ + Hf(NMe2)(OH)2 → Hf(OH)2 + NMe2⁻", "ωB97M-V": 3.18, "PBE0-D3(BJ)": 3.44, "r²SCAN-D4": 3.72, "B2GP-PLYP-D3(BJ)": 3.38, "CCSD(T)": 3.19}], "agreement": {"margin": 0.05, "all methods": {"on_each_member's_sign": {"agree": 3, "disagree": 0}, "on_each_pair's_order": {"agree": 1, "disagree": 1, "too_close_to_tell": 1}}, "PBE0-D3(BJ) against ωB97M-V": {"on_each_member's_sign": {"agree": 3, "disagree": 0}, "on_each_pair's_order": {"agree": 3, "disagree": 0}, "mean_difference": 0.08, "mean_absolute_difference_as_percent_of_the_mean_size": 3.5, "mean_absolute_difference_in_changes_between_members_as_percent_of_their_mean_size": 53.4}, "r²SCAN-D4 against ωB97M-V": {"on_each_member's_sign": {"agree": 3, "disagree": 0}, "on_each_pair's_order": {"agree": 2, "disagree": 1}, "mean_difference": 0.177, "mean_absolute_difference_as_percent_of_the_mean_size": 7.7, "mean_absolute_difference_in_changes_between_members_as_percent_of_their_mean_size": 112.1}, "B2GP-PLYP-D3(BJ) against ωB97M-V": {"on_each_member's_sign": {"agree": 3, "disagree": 0}, "on_each_pair's_order": {"agree": 3, "disagree": 0}, "mean_difference": 0.123, "mean_absolute_difference_as_percent_of_the_mean_size": 3.8, "mean_absolute_difference_in_changes_between_members_as_percent_of_their_mean_size": 20.7}, "CCSD(T) against ωB97M-V": {"on_each_member's_sign": {"agree": 3, "disagree": 0}, "on_each_pair's_order": {"agree": 2, "disagree": 0, "too_close_to_tell": 1}, "mean_difference": 0.11, "mean_absolute_difference_as_percent_of_the_mean_size": 3.4, "mean_absolute_difference_in_changes_between_members_as_percent_of_their_mean_size": 39.7}}}, {"quantity": "the threshold at 0 K of dissociative ionisation, in eV", "methods_and_checks": ["A threshold is the least energy that an electron has to bring for the parts at rest, with no barrier or resonance calculated, and a negative one means that the step gives out energy. Single points in PySCF, in a triple-zeta basis with diffuse functions (quadruple zeta for CCSD(T)), on ωB97X-D3(BJ) structures, with a shared spin–orbit shift and, unless the value is vertical, zero-point energy. A member may never have been made. Each ion has the lowest form that any start reached. Other isomers weren't searched for, and may lie lower. The check that follows covers only the members that are marked as within it. On 16 measured thresholds of dissociative ionisation (of halomethanes, three hydrides and three carbonyls), ωB97M-V is off by a mean of 0.25 eV (2.1%), which passes the limit of 3% that was set beforehand, as do its trends."], "members": [{"member": "e⁻ + Zr(NMe2)(OH)2 → Zr(OH)2⁺ + NMe2 + 2 e⁻", "ωB97M-V": 10.09, "PBE0-D3(BJ)": 10.04, "r²SCAN-D4": 9.97, "B2GP-PLYP-D3(BJ)": 10.26, "CCSD(T)": 10.33}, {"member": "e⁻ + Hf(NMe2)(OH)2 → Hf(OH)2⁺ + NMe2 + 2 e⁻", "ωB97M-V": 10.31, "PBE0-D3(BJ)": 10.21, "r²SCAN-D4": 10.23, "B2GP-PLYP-D3(BJ)": 10.39, "CCSD(T)": 10.43}], "agreement": {"margin": 0.05, "all methods": {"on_each_member's_sign": {"agree": 2, "disagree": 0}, "on_each_pair's_order": {"agree": 1, "disagree": 0}}, "PBE0-D3(BJ) against ωB97M-V": {"on_each_member's_sign": {"agree": 2, "disagree": 0}, "on_each_pair's_order": {"agree": 1, "disagree": 0}, "mean_difference": -0.075, "mean_absolute_difference_as_percent_of_the_mean_size": 0.7, "mean_absolute_difference_in_changes_between_members_as_percent_of_their_mean_size": 22.7}, "r²SCAN-D4 against ωB97M-V": {"on_each_member's_sign": {"agree": 2, "disagree": 0}, "on_each_pair's_order": {"agree": 1, "disagree": 0}, "mean_difference": -0.1, "mean_absolute_difference_as_percent_of_the_mean_size": 1.0, "mean_absolute_difference_in_changes_between_members_as_percent_of_their_mean_size": 18.2}, "B2GP-PLYP-D3(BJ) against ωB97M-V": {"on_each_member's_sign": {"agree": 2, "disagree": 0}, "on_each_pair's_order": {"agree": 1, "disagree": 0}, "mean_difference": 0.125, "mean_absolute_difference_as_percent_of_the_mean_size": 1.2, "mean_absolute_difference_in_changes_between_members_as_percent_of_their_mean_size": 40.9}, "CCSD(T) against ωB97M-V": {"on_each_member's_sign": {"agree": 2, "disagree": 0}, "on_each_pair's_order": {"agree": 1, "disagree": 0}, "mean_difference": 0.18, "mean_absolute_difference_as_percent_of_the_mean_size": 1.8, "mean_absolute_difference_in_changes_between_members_as_percent_of_their_mean_size": 54.5}}}, {"quantity": "the threshold at 0 K of dissociative attachment, with the electron on what remains, in eV", "methods_and_checks": ["A threshold is the least energy that an electron has to bring for the parts at rest, with no barrier or resonance calculated, and a negative one means that the step gives out energy. Single points in PySCF, in a triple-zeta basis with diffuse functions (quadruple zeta for CCSD(T)), on ωB97X-D3(BJ) structures, with a shared spin–orbit shift and, unless the value is vertical, zero-point energy. A member may never have been made. Each ion has the lowest form that any start reached. Other isomers weren't searched for, and may lie lower. Thresholds of attachment aren't checked against measurements."], "members": [{"member": "e⁻ + Zr(NMe2)(OH)2 → Zr(OH)2⁻ + NMe2", "ωB97M-V": 3.39, "PBE0-D3(BJ)": 3.48, "r²SCAN-D4": 3.46, "B2GP-PLYP-D3(BJ)": 3.55, "CCSD(T)": 3.44}, {"member": "e⁻ + Hf(NMe2)(OH)2 → Hf(OH)2⁻ + NMe2", "ωB97M-V": 3.54, "PBE0-D3(BJ)": 3.59, "r²SCAN-D4": 3.64, "B2GP-PLYP-D3(BJ)": 3.69, "CCSD(T)": 3.54}], "agreement": {"margin": 0.05, "all methods": {"on_each_member's_sign": {"agree": 2, "disagree": 0}, "on_each_pair's_order": {"agree": 1, "disagree": 0}}, "PBE0-D3(BJ) against ωB97M-V": {"on_each_member's_sign": {"agree": 2, "disagree": 0}, "on_each_pair's_order": {"agree": 1, "disagree": 0}, "mean_difference": 0.07, "mean_absolute_difference_as_percent_of_the_mean_size": 2.0, "mean_absolute_difference_in_changes_between_members_as_percent_of_their_mean_size": 26.7}, "r²SCAN-D4 against ωB97M-V": {"on_each_member's_sign": {"agree": 2, "disagree": 0}, "on_each_pair's_order": {"agree": 1, "disagree": 0}, "mean_difference": 0.085, "mean_absolute_difference_as_percent_of_the_mean_size": 2.5, "mean_absolute_difference_in_changes_between_members_as_percent_of_their_mean_size": 20.0}, "B2GP-PLYP-D3(BJ) against ωB97M-V": {"on_each_member's_sign": {"agree": 2, "disagree": 0}, "on_each_pair's_order": {"agree": 1, "disagree": 0}, "mean_difference": 0.155, "mean_absolute_difference_as_percent_of_the_mean_size": 4.5, "mean_absolute_difference_in_changes_between_members_as_percent_of_their_mean_size": 6.7}, "CCSD(T) against ωB97M-V": {"on_each_member's_sign": {"agree": 2, "disagree": 0}, "on_each_pair's_order": {"agree": 1, "disagree": 0}, "mean_difference": 0.025, "mean_absolute_difference_as_percent_of_the_mean_size": 0.7, "mean_absolute_difference_in_changes_between_members_as_percent_of_their_mean_size": 33.3}}}]}